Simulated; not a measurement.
{"formula": "ScCrRh14", "space_group": "P4/mmm", "property": "Bader charges", "method": {"name": "r²SCAN, with Bader's analysis of the density", "program": "our DFT code", "known_error": "In our tests on over 100 crystals, our DFT code's and VASP's mean charges of an element differed by 0.01 e in the median, and by about 0.3 e at most, in perchlorates, where our DFT code's match a calculation with all the electrons."}, "notes": ["Sites are numbered by element in the order of the structure's list, and are given only where an element's atoms differ by 0.05 e or more.", "A Bader charge is not an oxidation state: in a salt it's usually smaller, and in an alloy it also counts how the atoms share the space.", "Our own script averages the atoms' charges, and gives any maximum of the density on a bond between two like atoms of a non-metal or metalloid to those atoms.", "Electrons between the atoms, as in an electride, count as an atom's unless the density has a maximum there.", "The remaining notes are on the crystal's structure and ground state.", "r²SCAN puts the magnetic metals Cr, Fe and Co too low in energy beside many of their compounds, so one that has been made can seem unstable, most of all where that element is among its competing phases.", "r²SCAN can give a metal moments that are too large, or that the real one lacks, and can choose the wrong order."], "values": {"mean_charges_e": {"Sc": 1.58, "Cr": 1.01, "Rh": -0.19}, "charges_of_unlike_sites_e": {"Rh1": 0.0, "Rh2": 0.05, "Rh3": -0.04, "Rh4": -0.41, "Rh5": -0.22}, "mean_basin_volumes_Å3": {"Sc": 9.0, "Cr": 9.9, "Rh": 14.6}}, "structure": {"cell": {"a": 5.39, "c": 7.689}, "sites": [["Sc", "1a", 0, 0, 0], ["Cr", "1c", 0.5, 0.5, 0], ["Rh", "1b", 0, 0, 0.5], ["Rh", "1d", 0.5, 0.5, 0.5], ["Rh", "2e", 0, 0.5, 0.5], ["Rh", "2f", 0, 0.5, 0], ["Rh", "8r", 0.2528, 0.2528, 0.2542]], "relaxed_in": "r²SCAN", "starting_structure": "a calculated one from the Alexandria database"}, "ground_state": {"method": "r²SCAN", "program": "our DFT code", "energy_above_hull_meV_per_atom": 40, "magnetic_order": "antiferromagnetic"}, "run_times": {"this_property": ["Our DFT code, r²SCAN single point with Bader charges (32 atoms, 384 k-points, spin-polarised): 2.9 min on 16 vCPUs (Intel Xeon)."]}}